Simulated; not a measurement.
{"formula": "Sr8In2Sn", "space_group": "Immm", "property": "magnetic ground state among collinear orders", "method": {"name": "r²SCAN", "program": "dft", "known_error": "On metals with no moment on V to Ni or in an f shell in our tests, it told rightly whether a magnet has a net moment or is an antiferromagnet in 4 of 7, gave moments to 7 of 18 that have no magnetic order, and made weak magnets' moments several times too large. Its competing phases and elements may have used any of our builds. Put on one zero, their energies agreed within 0.13 meV per atom in nine of ten, but about one magnetic run in fifty ended in another state."}, "notes": ["The moments are spins alone, and a site's is that within a sphere whose radius is about 0.4 of its atom's shortest bond.", "A label such as Sr1 counts that element's sites, in the structure's order.", "The values with spin–orbit coupling rest on a further run, with no atom moved and the spins started along c. All the others leave it out.", "The polarisation is averaged over about 0.1 eV."], "caution": "Some of these results are doubtful; see the notes after them.", "values": {"magnetic_order": "ferromagnetic", "kind_of_order_is_decided_in_this_method": false, "net_moment_μB_per_formula_unit": 1.43, "magnetisation_T": 0.039, "site_moments_μB": {"Sr1": 0.08, "Sr2": 0.11, "Sr3": 0.04, "In": -0.04}, "spin_polarisation_at_fermi_level_percent": 4, "with_spin_orbit": {"net_spin_moment_μB_per_formula_unit": 1.44}, "without_it_on_the_same_k_points": {"net_spin_moment_μB_per_formula_unit": 1.44}, "list_of_orders": [{"order": "parallel spins", "energy_meV_per_magnetic_atom": 0}, {"order": "no moments", "energy_meV_per_magnetic_atom": 21}]}, "structure": {"cell": {"a": 5.651, "b": 9.043, "c": 16.97}, "sites": [["Sr", "4g", 0, 0.3068, 0], ["Sr", "4i", 0, 0, 0.149], ["Sr", "8l", 0, 0.2208, 0.3421], ["In", "4j", 0.5, 0, 0.3107], ["Sn", "2b", 0, 0.5, 0.5]], "relaxed_in": "r²SCAN", "starting_structure": "a calculated one from the Alexandria database"}, "ground_state": {"method": "r²SCAN", "program": "dft", "energy_above_hull_meV_per_atom": 98}, "notes_on_the_results": {"notes": ["A rougher run with slight opposed spins ended close enough in energy to parallel spins that those may not be the lowest, so the kind of order isn't decided.", "By their coarse meshes of k-points, the list's energies can be several meV off.", "Another structure of this formula, one from Alexandria in space group C2/m, lies 70 meV per atom below the crystal.", "DFT often gives a metal weak moments that the real one lacks, so this one's may not be real.", "This is the lowest state found from seven collinear starts. The list's distances and energies, per magnetic atom, are from rougher runs with fewer k-points, on the structure relaxed from parallel spins. With the two compared states relaxed and with the full k-points, the best other state lies 18.8 meV per magnetic atom higher. Most of the moment lies outside the spheres of the atoms that count as magnetic, so these energies aren't couplings between those atoms' spins. One rougher run, whose opposed spins are slight within the atomic spheres, ended 4.4 meV per magnetic atom above parallel spins, and isn't counted among the other states. So parallel spins may lead by less or not at all. The atoms that count as magnetic here are half of the Sr."]}}